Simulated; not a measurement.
{"formula": "TlBr5", "space_group": "Cm", "property": "band gap", "method": {"name": "HSE06, without phonons or spin–orbit coupling, but for the values that name the coupling", "program": "dft", "known_error": "In our tests on 150 semiconductors to which it gave 1 to 4 eV, HSE06 missed the measured gap by 0.3 eV on average, and was up to about 1 eV too narrow in ionic ones."}, "notes": ["HSE06's band edges were sought on its k-mesh, at points where the ground state's bands lie at or near their edges, and where its own levels pointed to a narrower gap. So a place that symmetry doesn't fix is usually taken from those bands, and is only rough.", "The change that spin–orbit coupling makes to the gap is from HSE06 made self-consistent with it.", "In our tests on 16 gaps under 4 eV, HSE06 with the coupling was 0.2 eV narrower than measured on average, and it can be 1 eV narrower in an ionic crystal.", "Coordinates of k are in the reciprocal axes of the conventional cell."], "caution": "The crystal's structure or ground state is in some doubt; see the notes after the results.", "values": {"band_gap_eV": 2.6, "gap_type": "indirect", "valence_top_at": "zone-boundary point k = (1, 0, −0.5)", "conduction_bottom_at": "near k = (0.31, 0, −0.54)", "least_direct_gap_eV": 2.7, "least_direct_gap_at": "zone-boundary point k = (1, 0, −0.5)", "band_gap_with_spin_orbit_eV": 2.55, "least_direct_gap_with_spin_orbit_eV": 2.66}, "structure": {"cell": {"a": 8.118, "b": 6.378, "c": 8.971, "beta": 116.19}, "sites": [["Tl", "2a", 0, 0, 0], ["Br", "2a", -0.1457, 0, 0.3012], ["Br", "2a", 0.1779, 0, 0.4099], ["Br", "2a", 0.6111, 0, 0.6097], ["Br", "2a", 0.4422, 0, 0.1001], ["Br", "2a", 0.5248, 0, 0.8398]], "relaxed_in": "r²SCAN+rVV10", "starting_structure": "a calculated one from the Alexandria database"}, "ground_state": {"method": "r²SCAN+rVV10", "program": "dft", "energy_above_hull_meV_per_atom": 84, "band_gap_eV": 1.69, "band_gap_with_spin_orbit_eV": 1.66, "magnetic_order": "none"}, "notes_on_the_results": {"notes": ["The remaining notes are on the crystal's structure and ground state.", "The crystal's relaxation moved far from the starting structure."]}, "run_times": {"this_property": ["HSE06 single point with band energies, 2 runs (6 atoms): 11 s (24 k-points, bands at 1 k-point) and 18 s (48 k-points, bands at 4 k-points) on 16 vCPUs (Intel Xeon).", "HSE06+SOC single point with band energies (6 atoms, 24 k-points, bands at 1 k-point): 37 s on 16 vCPUs (Intel Xeon).", "Together these used 18 vCPU-minutes."]}}